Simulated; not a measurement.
{"formula": "Si3N4", "space_group": "P6_3/m", "property": "point defect", "of": {"defect": "interstitial Pt"}, "method": {"name": "HSE06 supercell at one k-point, with the atoms relaxed from where r²SCAN left them after a search in PBEsol, and corrected for its size, with r²SCAN's changes of energy in a larger supercell of 168 atoms", "program": "VASP 6.6.1, with our DFT code for the band gap and the permittivities, and pydefect 0.10.1 for the correction", "known_error": "Twelve levels of V to Ni in five semiconductors, none an oxide or halide, lay 0.2 eV too near the valence band on average and up to 0.75; those tests had no larger supercell, no relaxation in the hybrid and no 4d or 5d guest. This method failed a later check on impurities of many sorts, though it would have passed without the cases in Ge. It missed 11 of 52 measured levels, and we allowed at most a fifth. With each missed one put at a band edge, it was off by 17% of the gap on average, and a guess of mid-gap by 24%. That leaves out 54 more, which it hadn't settled or hadn't been run for. Of the 33 in hosts other than Ge it missed 2, and was off by 9%, against that guess's 24%."}, "notes": ["Where Pt has a partly filled d or f shell, its levels are less sure, since its starting structures and spins come from semilocal functionals, and a hybrid too can misplace such a shell.", "Each charge's spin was chosen at a k-point that splits degenerate levels, and in PBEsol unless another came close there, so a higher one may be the true one. Only its likeliest places were calculated, so a lower one may have been missed. Only the nearest neighbours are listed, so longer bonds may be left out.", "Spin–orbit coupling is left out, though it is strong in the 5d shell of Pt, so any level or spin that involves that shell is less sure.", "The remaining notes are on the crystal's structure and ground state.", "The gap in r²SCAN is typically 20 to 30% too narrow, by our tests."], "caution": "Some of these results are doubtful; see the notes after them.", "structure": {"cell": {"a": 7.606, "c": 2.906}, "sites": [["Si", "6h", 0.1755, 0.4061, 0.25], ["N", "2c", "1/3", "2/3", 0.25], ["N", "6h", 0.3303, 0.2991, 0.25]], "relaxed_in": "r²SCAN", "starting_structure": "a measured one from the Crystallography Open Database"}, "values": {"host_band_gap_eV": 5.77, "stable_charges": [2, 1, 0, -2], "further_charges_may_be_stable": true, "transition_levels": [{"charges": "+2/+1", "above_valence_band_eV": 0.91, "below_conduction_band_eV": 4.86}, {"charges": "+1/0", "above_valence_band_eV": 1.86, "below_conduction_band_eV": 3.91}, {"charges": "0/-2", "above_valence_band_eV": 4.16, "below_conduction_band_eV": 1.61}], "capture_of_a_carrier": {"charge_before": 1, "captures": "electron", "zero_phonon_line_eV": 3.91, "relaxation_energy_eV": 1.41, "mean_phonon_energy_meV": 55, "huang_rhys_factor": null, "classical_barrier_to_nonradiative_capture_eV": 1.11, "emission_peak_if_radiative_eV": 2.5, "emission_width_at_300_K_eV": 0.74}}, "ground_state": {"method": "r²SCAN", "program": "our DFT code", "energy_above_hull_meV_per_atom": 0, "magnetic_order": "none"}, "notes_on_the_results": {"notes": ["Charges from +4 to −2 were calculated, in a supercell of 84 atoms whose images lie 9.6 Å apart. There, at one mean-value k-point, away from Γ, VASP relaxed 16 defect structures with PBEsol, and then, with r²SCAN, the best at each charge that the defect held. A relaxation stops, often at its first step in the second functional, once it is predicted to gain under 4 meV more in the first or 8 meV in the second, and that gain is counted. One that runs out of steps may have up to 50 meV left. The size correction (after Kumagai and Oba) uses a static permittivity of 7.7.", "VASP then relaxed the perfect cell and seven of the defect's structures in HSE06, on the same lattice. The perfect cell's atoms hardly moved. The valence-band top is the perfect cell's highest level, moved by r²SCAN's step from its k-point to the true top, and the gap of 5.8 eV is HSE06's by our DFT code.", "With r²SCAN, VASP also relaxed the states that are stable or nearly so in a larger supercell, of 168 atoms whose images lie 13.2 Å apart, and corrected them likewise. That changed their energies by +0.18 eV at +3, +0.07 eV at +2, +0.04 eV at +1, +0.02 eV at 0, +0.03 eV at −1 and +0.06 eV at −2. HSE06 wasn't run in that cell, and its energies at those charges are given the same changes.", "As the Fermi level rises through the gap, the defect's charge goes from +2 to +1, then 0, then −2. (+2/+1) lies 0.91 eV above the valence-band top and 4.86 eV below the conduction-band bottom. (+1/0) lies 1.86 eV above the valence-band top and 3.91 eV below the conduction-band bottom. (0/−2) lies 4.16 eV above the valence-band top and 1.61 eV below the conduction-band bottom. It takes more than one electron at once, but there the charge −1 lies 0.09 eV higher, so near that a negative U isn't shown.", "Counting from the valence-band top, the study from r²SCAN's energies, in the same gap, has (+2/+1) at 0.98 eV; (+1/0) at 1.88 eV; (0/−2) at 4.01 eV.", "At a charge of +2, it has 6 N at 2.22 to 2.69 Å. At a charge of +1, with one unpaired electron and 73% of the atoms' spin on one Pt, it has 6 N at 2.36 to 2.67 Å and 6 Si at 2.79 to 2.85 Å. At a charge of 0, it has 3 N at 2.35 to 2.39 Å and 3 Si at 2.65 to 2.69 Å. At a charge of −2, it has 3 Si at 2.46 to 2.49 Å and 9 N at 2.64 to 2.98 Å.", "The defect's own relaxation in HSE06 gained 0.07 eV at +4, 0.03 eV at +3, 0.02 eV at +2, 0.01 eV at +1, 0.01 eV at 0, 0.01 eV at −1 and 0.01 eV at −2.", "At a charge of +1 the defect can capture an electron from the conduction-band bottom, which frees 3.91 eV. The atoms then move, by 9.7 amu^½ Å in mass-weighted distance, and give 1.41 eV to phonons, so the emission peaks at 2.50 eV. Of that relaxation, 0.24 eV is the correction for the cell's size, mostly for the ions' polarisation beyond it. The motion and its forces are only those within the cell. By the forces that set off that motion, the phonons' mean energy is 55 meV, and so the Huang–Rhys factor is 26. That makes the band 0.66 eV wide at half its height in the cold, and 0.74 eV at 300 K. The two states' parabolas cross 1.1 eV up, which is the classical barrier to capture without light. Any error in HSE06's gap passes into these energies. Stiff modes rule the phonons' mean energy, and far softer ones the atoms' motion, so that Huang–Rhys factor can't be trusted. This isn't the light of a transition within Pt's own d or f shells, which wasn't calculated. In our one test, HSE06 put the emission of C in GaN 0.6 eV too low.", "HSE06 often makes so wide a gap too narrow, by a few tenths of an eV or, in the widest, by over 2 eV, so levels may lie further from one edge or both than is given, and one just inside the true gap may be missed.", "The functionals r²SCAN, HSE06 and DD-RSH-CAM agree that this defect can turn positive (a donor level) or negative (an acceptor level), but not on its charges: in r²SCAN and HSE06 it is stable at a charge of +2, +1, 0 and −2; in DD-RSH-CAM at +3, +2, +1, 0 and −2. A level counts here however deep it is, and needn't dope the crystal. Further charges may be stable in each. Of the levels that can be compared, (+1/0) differs most: r²SCAN, HSE06 and DD-RSH-CAM put it 33%, 32% and 38% of the way up their gaps, and differ by 6% of the gap. These results aren't independent: each hybrid starts from r²SCAN's structures and spins and tries no other charge, and r²SCAN takes HSE06's band edges.", "Across a series of dopants between the atoms in this crystal, r²SCAN, HSE06 and DD-RSH-CAM mostly agree on the trend of the levels that all three give as values. Among 9 dopants, 57 pairs of those levels have the same charges and lie at least 5% of the gap apart in some functional, and all three put 56 of these pairs in the same order. That leaves out any level that one of them doesn't settle, on which they may agree less. On whether a dopant can turn positive, negative, both or neither anywhere in the gap, they agree for 9 of the 9 whose stable charges all three give."]}, "run_times": {"this_property": ["Our DFT code, r²SCAN single point (14 atoms, 72 k-points): 5 s on 4 vCPUs (AMD EPYC).", "Our DFT code, HSE06 single point with band energies (14 atoms, 63 k-points, bands at 6 k-points): 34 s on 16 vCPUs (AMD EPYC).", "Our DFT code, r²SCAN single point with band energies (14 atoms, 160 k-points, bands at 4 k-points): 6 s on 4 vCPUs (AMD EPYC).", "Our DFT code, r²SCAN DFPT Γ-point phonons, permittivity and Born charges with their ground state (14 atoms, 72 k-points, further k-points of its own for the field's response): 18 s on 16 vCPUs (AMD EPYC).", "pydefect, finite-size charge corrections, 32 runs: 2 to 3 s each on 4 vCPUs, summing to 67 s.", "Its runs, timed or not, include those on the perfect crystal, and the semilocal search for the defect's structures."]}}